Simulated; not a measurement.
{"formula": "Rb2Li3GaO4", "space_group": "Ibam", "property": "spin–orbit splittings at the band edges", "method": {"name": "r²SCAN with spin–orbit coupling", "program": "dft", "known_error": "In our tests on 11 semiconductors with no atom heavier than tellurium, r²SCAN's split-off energies were typically 5% under the measured ones (in Carrier and Wei, arXiv:cond-mat/0403409), while its gaps are usually too narrow, and its spin splittings have had only one test against measurement (Sakano et al., arXiv:1205.3005)."}, "notes": ["The bands, and so the gap, were made self-consistent with spin–orbit coupling, with no atom moved.", "The crystal has an inversion, which with time reversal keeps every level twofold, so no band's spins are split.", "Coordinates of k are in the reciprocal axes of the conventional cell.", "The remaining notes are on the crystal's structure and ground state.", "The gap in r²SCAN is typically 20 to 30% too narrow, by our tests."], "structure": {"cell": {"a": 4.891, "b": 9.716, "c": 11.381}, "sites": [["Rb", "8j", 0.2327, 0.1295, 0], ["Li", "4a", 0, 0, 0.25], ["Li", "8g", 0, 0.2399, 0.25], ["Ga", "4b", 0.5, 0, 0.25], ["O", "16k", 0.2348, 0.3811, 0.17]], "relaxed_in": "r²SCAN", "starting_structure": "a calculated one from the Materials Project"}, "values": {"r²SCAN_gap_without_the_coupling_eV": 4.39, "r²SCAN_gap_with_the_coupling_eV": 4.39, "valence_top_at": "zone-boundary point k = (0, 0, 1)", "conduction_bottom_at": "Γ", "valence_spin_splitting_meV": 0, "valence_spin_splitting_coefficient_α_eV_Å": 0, "conduction_spin_splitting_meV": 0, "conduction_spin_splitting_coefficient_α_eV_Å": 0}, "ground_state": {"method": "r²SCAN", "program": "dft", "energy_above_hull_meV_per_atom": 0, "magnetic_order": "none"}, "notes_on_the_results": {"notes": ["Without the coupling, neither edge is a threefold level that lies clear of the other bands, so no split-off energy is given."]}, "run_times": {"this_property": ["r²SCAN+SOC single point with band energies (20 atoms, 45 k-points, with a search for the band edges over many further k-points): 9 s on 16 vCPUs (AMD EPYC)."]}}